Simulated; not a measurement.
{"defect": "interstitial O", "place": "5.4 Å into the GaN from interface 2, the N face, (000-1), of GaN under Al₂SiO₅", "stack": "Al₂SiO₅ on GaN(0001)", "series": ["interstitial O in a stack of Al₂SiO₅ on GaN(0001), by its depth at interface 2, the N face, (000-1), of GaN under Al₂SiO₅"], "model": "The clean cell has 275 atoms and is 11.5 × 11.5 Å in the plane. It repeats 13 Å of GaN and 11 Å of amorphous Al₂SiO₅, with no vacuum. The cell is a periodic stack of 13 Å of GaN(0001), at its own r²SCAN lattice in the plane, and 11 Å of amorphous Al₂SiO₅, of about 2.8 g/cm³. The channel's two faces have 14 Ga–O, 7 N–Al, 5 N–Si, 3 N–H and 1 Ga–H bonds. The film has just enough oxygen to close every shell. The learned potentials NEP89 and PET-MAD melted the film and cooled it over about 110 ps, with restraints that kept the faces' chosen bonds, the layers and a small dipole, and kept it from crystallising. It was chosen from several such quenches for a clean gap and a weak field in the channel, in r²SCAN. r²SCAN made and undid 12 defects in it, to let it settle, and relaxed its atoms and its period. A real interface has many local structures, and this is only one model.", "method": "Plane-wave PAW DFT in our DFT code, with waves that fade out about a cutoff of 510 eV and end at 561, the one k-point (¼, ¼, ¼) and 0.01 eV of Gaussian smearing. The meta-GGA r²SCAN and the screened hybrid HSE06 each relaxed all the atoms, at a fixed lattice. The learned potential PET-MAD, which knows no charge, relaxed 80 starts near this site and proposed 32 forms. Rough neutral single points, and then the relaxed states' orbitals, suggested which charges could be stable with the Fermi level between about -0.2 and 3.5 eV on HSE06's scale below. No charge past ±4 was tried, nor past ±2 in a cell that differs from the clean one only by an O atom or an added H. r²SCAN relaxed the likeliest forms, and some that were built by rule, with the charge +2, +1, 0, −1 or −2. In each charge that it held, it also relaxed any new form among the lowest two that another learned potential found from those forms and 32 or more distortions. That search had two rounds, whose starts and forms are counted together, repeats included. The second had more and other distortions, and handed up to twice as many forms to r²SCAN. HSE06 relaxed the lowest of them and further starts, with the charge +2, +1, 0, −1 or −2. Each charge's lowest state was then solved again, in every functional, with a free spin and a search for lower electronic states. A charge counts only if it stays at the defect. Its periodic images are removed by this study's own solution of Komsa and Pasquarello's model, with a Gaussian charge and a fitted dipole between layers of calculated permittivity, lined up at the far atoms. As a check, HSE06 relaxed each state again in a cell of twice the area, without that search. A layer's band edges are calculated apart, in the same functional on a k-mesh, and lined up by the potential at its inner atoms. They are the bulk material's, and lack a thin layer's confinement, though a monolayer's are those of the lone sheet. A crystal's have r²SCAN's shift from spin–orbit coupling, which nothing else has, and a glass's lie in the tails of its bands. No energy has vibrations or temperature.", "known_errors": "Against 10 measured levels of dangling bonds at Si and SiC under SiO₂, HSE06 was 0.58 eV off on average (28% of the gap). That failed our check, as it did no better between like cases than predicting no change. On Si its +1/0 levels were on average 0.31 eV too low (28%), and its 0/−1 levels 0.13 eV too high (12%). On SiC those of a C adatom over a second-layer C, which may not be the measured centre, were 2.01 eV too high (62%). On the hollow site, which was tried afterwards, its +1/0 level was 0.43 eV too low (13%), and its 0/−1 level 0.92 eV too high (28%). Against 46 measured levels of main-group defects in bulk crystals, placed in the middle of such stacks' channels, HSE06 gave a value for 43, and was 0.13 eV off on average (7% of the gap). That missed our marks, but beat predicting no change between like cases. Against 24 measured levels of transition metals placed likewise, HSE06 was 0.18 eV off on average (13% of the gap). That passed our check. Against 9 measured levels in insulators, which are less surely assigned, HSE06 gave a value for 7, and was 0.54 eV off on average (8% of the insulator's calculated gap), mostly too low. That missed our marks, but beat predicting no change between like cases. Against 36 measured valence offsets at insulators, HSE06 was 0.73 eV off on average (36% of their size), mostly too low. That missed our marks, but beat predicting no change between like cases. HSE06's isotropic hyperfine couplings were a median of 22% from 9 measured ones. That missed our marks, but beat predicting no change between like cases. A 4×4 k-mesh moved r²SCAN's formation energies of seven defects by up to 0.03 eV (about 1%) in a stack on Si that is 12 Å wide, and a Si vacancy's by 0.18 eV (about 5%) in one of 11 Å. The search for forms had one round unless the method says two, and it can miss a lower one, above all in a glass. After one round, a harder search put some charge over 0.1 eV lower in r²SCAN in 18 of 70 random defects, by 0.55 eV on average (19% of those formation energies) and up to 1.3. After two, a third round did so in 8 of 50 others, by 0.47 eV on average (23% of those formation energies) and up to 1.0. A state with fewer than two unpaired electrons had our DFT code's light search for lower electronic states, and its standard one lowered none of 180 such states. In 139 defects, VASP's r²SCAN levels on the same structures differed by 0.02 eV on average (0.8% of the first layer's HSE06 gap).", "notes": ["In HSE06 these atoms have left their sites in the clean stack, by up to 2.6 Å: in charge +2 and +1, N63. The energies and levels of such a charge include that rearrangement.", "In HSE06's charge +2 and +1 the added atom has pushed one of the stack's own over 2 Å away. The place given is the added atom's, and the trap may lie several Å from it.", "At a level outside the gap of GaN, one of the two charges would in time give its carrier to those bands. It stays at the defect here, since this thin cell's gap is wider or its own atoms hold it."], "conventions": "Edges, levels and orbitals count from each functional's own valence edge of GaN, where that layer comes nearest to the defect. A formation energy has the Fermi level there, and exchanges atoms with O₂ molecules. Atoms keep their numbers in the clean stack. The near atoms' places count from the defect's centre, with z across the layers. Each is at its periodic image nearest that, so a bond may cross the cell's edge. An IAO charge is an atom's charge in our DFT code's intrinsic atomic orbitals. A distortion includes any shift of whole layers against each other, which so small a cell can exaggerate.", "band_edges_eV": {"HSE06": {"GaN": {"valence": 0.0, "conduction": 3.21}, "amorphous Al₂SiO₅": {"valence": -0.95, "conduction": 4.77}}, "HISS": {"GaN": {"valence": 0.0, "conduction": 4.06}, "amorphous Al₂SiO₅": {"valence": -1.18, "conduction": 5.58}}, "TASK": {"GaN": {"valence": 0.0, "conduction": 3.11}, "amorphous Al₂SiO₅": {"valence": -0.77, "conduction": 5.75}}, "r²SCAN": {"GaN": {"valence": 0.0, "conduction": 2.36}, "amorphous Al₂SiO₅": {"valence": -0.69, "conduction": 3.92}}, "G₀W₀ from HSE06, in the bulk crystal, on HSE06's scale, with no like correction to the defect's levels": {"known_error": "G₀W₀'s edges aren't shown to be better than the hybrids'. It has no vertex terms or vibrations, its gap of Si is 1.41 eV, or 26% over the 1.12 measured at room temperature, and a start from r²SCAN made seven crystals' gaps 6 to 15% narrower.", "GaN": {"valence": -0.8, "conduction": 3.11}}}, "lowest held charges as the Fermi level rises through the gap of GaN": {"HSE06": ["+2", "+1", "0", "−2"], "HISS": ["+2", "+1", "0", "−2"], "TASK": ["+2", "0", "−2"], "r²SCAN": ["+2", "+1", "0", "−2"]}, "charge_transition_levels": [{"charges": "+2/+1", "eV": {"HSE06": 1.49, "HISS": 1.85, "TASK": 1.16, "r²SCAN": 0.97}, "against GaN": {"in the gap": ["HSE06", "HISS", "TASK", "r²SCAN"]}, "in_HSE06": {"both_charges_can_be_the_lowest": true, "mass_weighted_distortion_angstrom_root_u": 2.7, "from the edges of GaN, eV": {"over_valence": 1.49, "under_conduction": 1.72}, "from the edges of amorphous Al₂SiO₅, eV": {"over_valence": 2.44, "under_conduction": 3.28}, "at the fixed atoms of charge +1": {"vertical_level_eV": 0.5, "relaxation_energy_eV": 1.0}, "eV in a cell of twice the area": 1.38}}, {"charges": "+1/0", "eV": {"HSE06": 1.59, "HISS": 2.03, "TASK": 1.17, "r²SCAN": 1.08}, "against GaN": {"in the gap": ["HSE06", "HISS", "TASK", "r²SCAN"]}, "in_HSE06": {"both_charges_can_be_the_lowest": true, "mass_weighted_distortion_angstrom_root_u": 11.3, "note": "The two charges differ in their bonds, so the distortion and any relaxation energy include that rebonding, which may have a barrier.", "from the edges of GaN, eV": {"over_valence": 1.59, "under_conduction": 1.62}, "from the edges of amorphous Al₂SiO₅, eV": {"over_valence": 2.54, "under_conduction": 3.18}, "at the fixed atoms of charge +1": {"vertical_level_eV": 2.81, "relaxation_energy_eV": 1.22}, "at the fixed atoms of charge 0": {"vertical_level_eV": -0.1, "relaxation_energy_eV": 1.69}, "eV in a cell of twice the area": 1.63}}, {"charges": "0/−1", "eV": {"HSE06": 3.59, "HISS": 4.15, "TASK": 2.9, "r²SCAN": 2.75}, "against GaN": {"over the conduction edge": ["HSE06", "HISS", "r²SCAN"], "in the gap": ["TASK"]}, "in_HSE06": {"both_charges_can_be_the_lowest": false, "mass_weighted_distortion_angstrom_root_u": 5.6, "note": "The two charges differ in their bonds, so the distortion and any relaxation energy include that rebonding, which may have a barrier.", "from the edges of GaN, eV": {"over_valence": 3.59, "under_conduction": -0.38}, "from the edges of amorphous Al₂SiO₅, eV": {"over_valence": 4.54, "under_conduction": 1.17}, "at the fixed atoms of charge −1": {"vertical_level_eV": 0.69, "relaxation_energy_eV": 2.9}, "eV in a cell of twice the area": 3.62}}, {"charges": "0/−2", "eV": {"HSE06": 2.87, "HISS": 3.35, "TASK": 2.29, "r²SCAN": 2.19}, "against GaN": {"in the gap": ["HSE06", "HISS", "TASK", "r²SCAN"]}, "in_HSE06": {"both_charges_can_be_the_lowest": true, "mass_weighted_distortion_angstrom_root_u": 9.6, "note": "The two charges differ in their bonds, so the distortion and any relaxation energy include that rebonding, which may have a barrier.", "from the edges of GaN, eV": {"over_valence": 2.87, "under_conduction": 0.34}, "from the edges of amorphous Al₂SiO₅, eV": {"over_valence": 3.82, "under_conduction": 1.9}, "eV in a cell of twice the area": 2.9}}, {"charges": "−1/−2", "eV": {"HSE06": 2.14, "HISS": 2.54, "TASK": 1.68, "r²SCAN": 1.64}, "against GaN": {"in the gap": ["HSE06", "HISS", "TASK", "r²SCAN"]}, "in_HSE06": {"both_charges_can_be_the_lowest": false, "mass_weighted_distortion_angstrom_root_u": 6.2, "note": "The two charges differ in their bonds, so the distortion and any relaxation energy include that rebonding, which may have a barrier.", "from the edges of GaN, eV": {"over_valence": 2.14, "under_conduction": 1.07}, "from the edges of amorphous Al₂SiO₅, eV": {"over_valence": 3.09, "under_conduction": 2.63}, "at the fixed atoms of charge −1": {"vertical_level_eV": 3.91, "relaxation_energy_eV": 1.77}, "at the fixed atoms of charge −2": {"vertical_level_eV": 0.99, "relaxation_energy_eV": 1.15}, "eV in a cell of twice the area": 2.19}}], "U = E(q+1) + E(q−1) − 2E(q), in eV, by q": {"+1": {"HSE06": 0.1, "HISS": 0.18, "TASK": 0.0, "r²SCAN": 0.11}, "0": {"HSE06": 2.01, "HISS": 2.12, "TASK": 1.73, "r²SCAN": 1.67}, "−1": {"HSE06": -1.45, "HISS": -1.61, "TASK": -1.22, "r²SCAN": -1.11}}, "charge_states": [{"charge": "+2", "formation_energy_eV": {"HSE06": -1.25, "HISS": -2.15, "r²SCAN": -0.36}, "in_HSE06": {"net_spin_moment_mu_B": 2, "atoms": [{"atom": "O276", "bonds_angstrom": {"Ga77": 1.952, "Ga78": 2.032, "Ga81": 2.032, "Ga48": 2.046}, "bond_angles_degrees": [101.0, 109.8, 111.0, 111.3, 111.4, 112.1], "iao_charge": -0.7}, {"atom": "N63", "bonds_angstrom": {"N92": 1.259, "Ga77": 1.957, "Ga108": 1.986}, "bond_angles_degrees": [108.0, 113.6, 138.4], "iao_charge": -0.29, "iao_charge_in_the_clean_stack": -0.85}, {"atom": "N92", "bonds_angstrom": {"N63": 1.259, "Ga106": 1.983, "Ga107": 1.986}, "bond_angles_degrees": [112.8, 112.9, 134.3], "iao_charge": -0.29, "iao_charge_in_the_clean_stack": -0.85}, {"atom": "Ga48", "bonds_angstrom": {"N36": 1.889, "N33": 1.901, "N32": 1.931, "O276": 2.046}, "bond_angles_degrees": [101.0, 102.5, 103.5, 114.7, 115.4, 116.6], "iao_charge": 0.91, "iao_charge_in_the_clean_stack": 0.86}, {"atom": "Ga78", "bonds_angstrom": {"N64": 1.904, "N73": 1.909, "N93": 1.926, "O276": 2.032}, "bond_angles_degrees": [105.4, 106.4, 109.3, 110.5, 110.6, 114.4], "iao_charge": 0.92, "iao_charge_in_the_clean_stack": 0.86}, {"atom": "Ga81", "bonds_angstrom": {"N68": 1.901, "N67": 1.914, "N96": 1.933, "O276": 2.032}, "bond_angles_degrees": [105.0, 106.8, 109.5, 110.4, 110.7, 114.1], "iao_charge": 0.92, "iao_charge_in_the_clean_stack": 0.86}, {"atom": "Ga77", "bonds_angstrom": {"N61": 1.886, "N62": 1.886, "O276": 1.952, "N63": 1.957}, "bond_angles_degrees": [87.3, 105.8, 107.0, 116.7, 116.9, 117.2], "iao_charge": 0.93, "iao_charge_in_the_clean_stack": 0.86}, {"atom": "Ga108", "bonds_angstrom": {"N93": 1.899, "N96": 1.899, "N123": 1.921, "N63": 1.986}, "bond_angles_degrees": [94.0, 94.7, 114.4, 115.4, 116.8, 116.9], "iao_charge": 0.88, "iao_charge_in_the_clean_stack": 0.86}], "new_bonds_angstrom": {"Ga48–O276": 2.05, "N63–N92": 1.26, "N63–Ga108": 1.99, "Ga77–O276": 1.95, "Ga78–O276": 2.03, "Ga81–O276": 2.03}, "broken_bonds_angstrom": {"Ga48–N63": 4.56, "N63–Ga78": 3.25, "N63–Ga81": 3.26, "Ga77–N92": 2.72, "N92–Ga108": 2.66}, "largest_move_of_a_host_atom_angstrom": {"within 5 Å": 2.55, "beyond": 0.33}, "hirshfeld_spins": {"N63": 0.73, "N92": 0.72}, "hyperfine_couplings_MHz": [{"atom": "Ga77", "isotope": "Ga-69", "isotropic": 86.4, "principal_values": [74.5, 76.1, 108.8]}, {"atom": "Ga106", "isotope": "Ga-69", "isotropic": 45.8, "principal_values": [34.5, 34.6, 68.3]}, {"atom": "Ga107", "isotope": "Ga-69", "isotropic": 45.3, "principal_values": [34.0, 34.1, 67.8]}, {"atom": "Ga108", "isotope": "Ga-69", "isotropic": 41.7, "principal_values": [30.9, 31.0, 63.0]}], "localised_orbitals": [{"eV": -0.78, "spin": "up", "filling": 1.0, "share_on_the_near_atoms": 0.32, "largest_shares": {"N92": 0.24, "N63": 0.18, "N93": 0.04, "N98": 0.04}}, {"eV": -0.73, "spin": "up", "filling": 1.0, "share_on_the_near_atoms": 0.29, "largest_shares": {"N63": 0.2, "N92": 0.15, "N91": 0.04, "N96": 0.04}}], "included_correction_for_periodic_images_eV": 0.35, "near_atoms_angstrom": {"O276": [0.5, -0.3, 0.6], "Ga48": [0.49, -0.33, -1.45], "Ga78": [-0.89, 0.98, 1.35], "N33": [-0.85, 0.95, -1.87], "Ga77": [0.05, -2.16, 1.0], "Ga81": [2.34, 0.18, 1.33], "N73": [-2.59, 0.37, 0.71], "N32": [0.03, -2.17, -1.79], "N64": [-0.39, 2.7, 0.72], "Ga58": [-2.61, 0.4, -1.25], "N36": [2.27, 0.14, -1.9], "Ga49": [-0.38, 2.71, -1.23], "N61": [-1.74, -2.67, 0.71], "N63": [0.16, -1.68, 2.9], "N68": [2.68, 1.93, 0.67], "Ga46": [-1.78, -2.68, -1.25], "N93": [-0.85, 0.97, 3.28], "Ga53": [2.69, 1.94, -1.3], "N62": [1.38, -3.45, 0.67], "N67": [3.55, -1.15, 0.68], "N96": [2.29, 0.18, 3.26], "Ga108": [0.56, -0.08, 4.0], "N92": [-0.08, -2.64, 3.67], "Ga106": [-2.01, -2.81, 4.1], "Ga107": [1.54, -3.69, 4.13], "N123": [0.47, -0.38, 5.9]}}, "change of HSE06's formation energy in a cell of twice the area, eV": 0.07, "higher_forms_without_the_electronic_search": {"r²SCAN": [{"eV_higher": 0.09, "net_spin_moment_mu_B": 2, "new_bonds_angstrom": {"N8–Ga53": 2.09, "N68–N97": 1.27, "N68–Ga113": 1.96, "Ga81–O276": 1.97, "Ga82–O276": 1.92, "Ga86–O276": 1.97}, "broken_bonds_angstrom": {"N8–Al177": 3.05, "Ga53–N68": 4.85, "N68–Ga81": 3.22, "N68–Ga86": 3.2, "Ga82–N97": 2.7, "N97–Ga113": 2.68}}, {"eV_higher": 0.18, "net_spin_moment_mu_B": 2, "new_bonds_angstrom": {"Ga48–O276": 2.11, "N63–N92": 1.27, "N63–Ga106": 1.98, "Ga77–O276": 1.96, "Ga78–O276": 2.02, "Ga81–O276": 2.04}, "broken_bonds_angstrom": {"Ga48–N63": 4.84, "N63–Ga78": 3.59, "N63–Ga81": 3.98, "Ga77–N92": 2.79, "N92–Ga106": 2.68}}, {"eV_higher": 0.24, "net_spin_moment_mu_B": 2, "new_bonds_angstrom": {"Ga48–O276": 2.04, "N63–N96": 1.27, "N63–Ga108": 1.97, "Ga77–O276": 2.04, "Ga78–O276": 2.03, "Ga81–O276": 1.96}, "broken_bonds_angstrom": {"Ga48–N63": 4.5, "N63–Ga77": 3.19, "N63–Ga78": 3.19, "Ga81–N96": 2.68, "N96–Ga108": 2.65}}, {"eV_higher": 0.38, "net_spin_moment_mu_B": 2, "new_bonds_angstrom": {"Ga48–O276": 2.11, "N63–N96": 1.27, "N63–Ga108": 1.94, "N63–Ga112": 1.95, "Ga77–O276": 2.04, "Ga78–O276": 2.02, "Ga81–O276": 1.97}, "broken_bonds_angstrom": {"Ga48–N63": 5.28, "N63–Ga77": 3.54, "N63–Ga78": 3.94, "N63–Ga81": 2.73, "N96–Ga108": 2.68, "N96–Ga112": 2.71}}, {"eV_higher": 0.75, "net_spin_moment_mu_B": 0, "new_bonds_angstrom": {"Ga48–O276": 2.04, "N63–N92": 1.26, "N63–Ga108": 1.97, "Ga77–O276": 1.96, "Ga78–O276": 2.04, "Ga81–O276": 2.02}, "broken_bonds_angstrom": {"Ga48–N63": 4.58, "N63–Ga78": 3.27, "N63–Ga81": 3.29, "Ga77–N92": 2.73, "N92–Ga108": 2.64}}, {"eV_higher": 0.89, "net_spin_moment_mu_B": 0, "new_bonds_angstrom": {"N8–Ga53": 2.09, "N68–N97": 1.26, "N68–Ga113": 1.96, "Ga81–O276": 1.96, "Ga82–O276": 1.92, "Ga86–O276": 1.97}, "broken_bonds_angstrom": {"N8–Al177": 3.06, "Ga53–N68": 4.86, "N68–Ga81": 3.21, "N68–Ga86": 3.23, "Ga82–N97": 2.69, "N97–Ga113": 2.67}}, {"eV_higher": 1.82, "net_spin_moment_mu_B": 0, "new_bonds_angstrom": {"N8–Ga53": 2.06, "Ga53–O276": 2.1, "N68–O276": 1.3, "Ga82–O276": 2.02}, "broken_bonds_angstrom": {"N8–Al177": 3.08, "Ga53–N68": 2.85, "N68–Ga82": 2.69, "Al223–O233": 2.77}}, {"eV_higher": 1.86, "net_spin_moment_mu_B": 0, "new_bonds_angstrom": {"N8–Ga53": 2.05, "Ga53–O276": 2.11, "N68–O276": 1.3, "Ga81–O276": 2.01}, "broken_bonds_angstrom": {"N8–Al177": 3.08, "Ga53–N68": 2.87, "N68–Ga81": 2.68, "Al223–O233": 2.75}}, {"eV_higher": 2.24, "net_spin_moment_mu_B": 0, "new_bonds_angstrom": {"Ga48–O276": 2.01, "N63–O276": 1.33, "Ga81–O276": 1.97}, "broken_bonds_angstrom": {"Ga48–N63": 2.79, "N63–Ga81": 2.68}}, {"eV_higher": 2.28, "net_spin_moment_mu_B": 0, "new_bonds_angstrom": {"Ga48–O276": 2.02, "N63–O276": 1.32, "Ga78–O276": 1.99}, "broken_bonds_angstrom": {"Ga48–N63": 2.81, "N63–Ga78": 2.69}}, {"eV_higher": 2.37, "net_spin_moment_mu_B": 0, "new_bonds_angstrom": {"Ga48–O276": 2.03, "N63–O276": 1.32, "Ga77–O276": 2.0}, "broken_bonds_angstrom": {"Ga48–N63": 2.81, "N63–Ga77": 2.68}}]}}, {"charge": "+1", "formation_energy_eV": {"HSE06": 0.24, "HISS": -0.31, "r²SCAN": 0.61}, "in_HSE06": {"net_spin_moment_mu_B": 1, "atoms": [{"atom": "O276", "bonds_angstrom": {"Ga77": 2.003, "Ga48": 2.017, "Ga81": 2.029, "Ga78": 2.03}, "bond_angles_degrees": [104.8, 109.0, 109.6, 109.9, 111.3, 112.2], "iao_charge": -0.7}, {"atom": "N63", "bonds_angstrom": {"N92": 1.344, "Ga108": 1.889, "Ga77": 1.892}, "bond_angles_degrees": [103.3, 117.8, 138.9], "iao_charge": -0.36, "iao_charge_in_the_clean_stack": -0.85}, {"atom": "Ga48", "bonds_angstrom": {"N36": 1.898, "N33": 1.911, "N32": 1.93, "O276": 2.017}, "bond_angles_degrees": [103.2, 103.5, 104.5, 114.0, 114.6, 115.1], "iao_charge": 0.91, "iao_charge_in_the_clean_stack": 0.86}, {"atom": "Ga78", "bonds_angstrom": {"N64": 1.909, "N73": 1.914, "N93": 1.916, "O276": 2.03}, "bond_angles_degrees": [105.4, 106.3, 108.7, 110.7, 111.5, 114.1], "iao_charge": 0.92, "iao_charge_in_the_clean_stack": 0.86}, {"atom": "Ga81", "bonds_angstrom": {"N68": 1.907, "N67": 1.919, "N96": 1.922, "O276": 2.029}, "bond_angles_degrees": [105.0, 106.8, 110.0, 110.3, 110.9, 113.7], "iao_charge": 0.91, "iao_charge_in_the_clean_stack": 0.86}, {"atom": "Ga77", "bonds_angstrom": {"N63": 1.892, "N62": 1.903, "N61": 1.903, "O276": 2.003}, "bond_angles_degrees": [89.0, 110.9, 112.8, 113.3, 113.7, 114.5], "iao_charge": 0.91, "iao_charge_in_the_clean_stack": 0.86}, {"atom": "N92", "bonds_angstrom": {"N63": 1.344, "Ga107": 1.909, "Ga106": 1.914}, "bond_angles_degrees": [108.5, 109.8, 135.2], "iao_charge": -0.57, "iao_charge_in_the_clean_stack": -0.85}, {"atom": "Ga108", "bonds_angstrom": {"N63": 1.889, "N93": 1.916, "N96": 1.919, "N123": 1.931}, "bond_angles_degrees": [96.2, 97.1, 113.9, 114.0, 115.2, 117.4], "iao_charge": 0.88, "iao_charge_in_the_clean_stack": 0.86}], "new_bonds_angstrom": {"Ga48–O276": 2.02, "N63–N92": 1.34, "N63–Ga108": 1.89, "Ga77–O276": 2.0, "Ga78–O276": 2.03, "Ga81–O276": 2.03}, "broken_bonds_angstrom": {"Ga48–N63": 4.57, "N63–Ga78": 3.25, "N63–Ga81": 3.27, "Ga77–N92": 2.79, "N92–Ga108": 2.56}, "largest_move_of_a_host_atom_angstrom": {"within 5 Å": 2.6, "beyond": 0.21}, "hirshfeld_spins": {"N63": 0.53, "N92": 0.2}, "hyperfine_couplings_MHz": [{"atom": "Ga106", "isotope": "Ga-69", "isotropic": 187.7, "principal_values": [164.2, 165.1, 233.8]}, {"atom": "Ga107", "isotope": "Ga-69", "isotropic": 181.7, "principal_values": [159.0, 159.9, 226.3]}, {"atom": "Ga77", "isotope": "Ga-69", "isotropic": -101.3, "principal_values": [-106.1, -102.3, -95.4]}, {"atom": "N63", "isotope": "N-14", "isotropic": 28.0, "principal_values": [-5.1, -3.8, 92.8]}], "localised_orbitals": [{"eV": -0.11, "spin": "up", "filling": 1.0, "share_on_the_near_atoms": 0.41, "largest_shares": {"N63": 0.33, "N92": 0.24}}, {"eV": 0.47, "spin": "up", "filling": 1.0, "share_on_the_near_atoms": 0.28, "largest_shares": {"N92": 0.44, "N63": 0.17}}, {"eV": 0.66, "spin": "down", "filling": 1.0, "share_on_the_near_atoms": 0.3, "largest_shares": {"N92": 0.43, "N63": 0.18}}, {"eV": 2.65, "spin": "down", "filling": 0.0, "share_on_the_near_atoms": 0.6, "largest_shares": {"N63": 0.49, "N92": 0.17}}], "included_correction_for_periodic_images_eV": 0.11, "near_atoms_angstrom": {"O276": [0.5, -0.3, 0.62], "Ga48": [0.49, -0.34, -1.4], "Ga78": [-0.89, 0.98, 1.36], "N33": [-0.85, 0.94, -1.87], "Ga77": [0.05, -2.17, 1.17], "Ga81": [2.34, 0.18, 1.34], "N73": [-2.58, 0.37, 0.72], "N32": [0.03, -2.17, -1.8], "N64": [-0.38, 2.71, 0.72], "Ga58": [-2.61, 0.39, -1.24], "N36": [2.26, 0.13, -1.89], "Ga49": [-0.38, 2.71, -1.23], "N61": [-1.73, -2.68, 0.73], "N68": [2.69, 1.93, 0.67], "N63": [0.17, -1.64, 2.98], "Ga46": [-1.76, -2.68, -1.23], "N93": [-0.86, 1.0, 3.28], "Ga53": [2.69, 1.93, -1.29], "N62": [1.38, -3.45, 0.68], "N67": [3.55, -1.15, 0.68], "N96": [2.31, 0.2, 3.26], "Ga108": [0.56, -0.08, 3.97], "N92": [-0.05, -2.56, 3.92], "Ga106": [-1.94, -2.81, 4.09], "Ga107": [1.48, -3.68, 4.11], "N123": [0.48, -0.34, 5.89]}}, "change of HSE06's formation energy in a cell of twice the area, eV": -0.04, "higher_forms_without_the_electronic_search": {"HSE06": [{"eV_higher": 0.18, "net_spin_moment_mu_B": 1, "new_bonds_angstrom": {"Ga48–O276": 2.07, "N63–N92": 1.34, "N63–Ga106": 1.9, "Ga77–O276": 2.0, "Ga78–O276": 2.02, "Ga81–O276": 2.03, "N92–Ga137": 2.28}, "broken_bonds_angstrom": {"Ga48–N63": 4.89, "N63–Ga78": 3.63, "N63–Ga81": 4.04, "Ga77–N92": 2.89, "N92–Ga106": 2.56}}], "r²SCAN": [{"eV_higher": 0.18, "net_spin_moment_mu_B": 1, "new_bonds_angstrom": {"Ga48–O276": 2.06, "N63–N92": 1.35, "N63–Ga106": 1.9, "Ga77–O276": 2.0, "Ga78–O276": 2.02, "Ga81–O276": 2.03, "N92–Ga137": 2.27}, "broken_bonds_angstrom": {"Ga48–N63": 4.9, "N63–Ga78": 3.63, "N63–Ga81": 4.05, "Ga77–N92": 2.9, "N92–Ga106": 2.57}}, {"eV_higher": 0.34, "net_spin_moment_mu_B": 1, "new_bonds_angstrom": {"N8–Ga53": 2.09, "Ga53–O276": 2.1, "N68–O276": 1.34, "Ga82–O276": 1.94}, "broken_bonds_angstrom": {"N8–Al177": 2.98, "Ga53–N68": 2.87, "N68–Ga82": 2.64}}, {"eV_higher": 0.45, "net_spin_moment_mu_B": 1, "new_bonds_angstrom": {"N8–Ga53": 2.18, "Ga53–O276": 2.27, "N68–N97": 1.35, "N68–Ga113": 1.88, "Ga81–O276": 1.97, "Ga82–O276": 2.01, "Ga86–O276": 1.97}, "broken_bonds_angstrom": {"N8–Al177": 3.01, "Ga53–N68": 4.78, "N68–Ga81": 3.17, "N68–Ga86": 3.16, "Ga82–N97": 2.36, "N97–Ga113": 2.88}}, {"eV_higher": 0.48, "net_spin_moment_mu_B": 1, "new_bonds_angstrom": {"Ga53–O276": 1.98, "N68–O276": 1.35, "Ga81–O276": 1.94}, "broken_bonds_angstrom": {"Ga53–N68": 2.77, "N68–Ga81": 2.67}}, {"eV_higher": 0.56, "net_spin_moment_mu_B": 1, "new_bonds_angstrom": {"Ga48–O276": 1.97, "N63–O276": 1.35, "Ga77–O276": 1.95}, "broken_bonds_angstrom": {"Ga48–N63": 2.76, "N63–Ga77": 2.67}}]}}, {"charge": "0", "formation_energy_eV": {"HSE06": 1.83, "HISS": 1.72, "r²SCAN": 1.69}, "in_HSE06": {"net_spin_moment_mu_B": 0, "atoms": [{"atom": "O276", "bonds_angstrom": {"N63": 1.435, "Ga48": 1.824, "Ga78": 1.959}, "bond_angles_degrees": [74.3, 129.9, 155.5], "iao_charge": -0.51}, {"atom": "Ga48", "bonds_angstrom": {"O276": 1.824, "N36": 1.905, "N32": 1.926, "N33": 1.948}, "bond_angles_degrees": [80.7, 103.2, 107.6, 116.1, 118.9, 120.4], "iao_charge": 0.93, "iao_charge_in_the_clean_stack": 0.86}, {"atom": "N63", "bonds_angstrom": {"O276": 1.435, "Ga77": 1.893, "Ga81": 1.894, "Ga78": 2.091}, "bond_angles_degrees": [64.4, 109.7, 110.7, 115.6, 117.0, 123.3], "iao_charge": -0.55, "iao_charge_in_the_clean_stack": -0.85}], "new_bonds_angstrom": {"Ga48–O276": 1.82, "N63–O276": 1.43, "Ga78–O276": 1.96}, "broken_bonds_angstrom": {"Ga48–N63": 2.96}, "largest_move_of_a_host_atom_angstrom": {"within 5 Å": 0.51, "beyond": 0.12}, "localised_orbitals": [{"eV": 0.16, "spin": "both", "filling": 1.0, "share_on_the_near_atoms": 0.69, "largest_shares": {"N63": 0.38, "O276": 0.18, "N93": 0.1}}], "included_correction_for_periodic_images_eV": 0.0, "near_atoms_angstrom": {"O276": [0.0, 0.0, 0.0], "N63": [0.57, -0.49, 1.22], "Ga48": [0.45, -0.36, -1.73], "Ga78": [-0.92, 0.96, 1.44], "N33": [-0.92, 0.99, -2.04], "Ga77": [0.05, -2.3, 1.48], "Ga81": [2.35, 0.12, 1.43], "N73": [-2.64, 0.39, 0.74], "N64": [-0.42, 2.7, 0.75], "Ga58": [-2.58, 0.39, -1.23], "N32": [0.03, -2.24, -1.91], "Ga49": [-0.4, 2.65, -1.21], "N36": [2.28, 0.11, -1.96], "N61": [-1.71, -2.69, 0.76], "N68": [2.67, 1.88, 0.7], "Ga46": [-1.72, -2.67, -1.19], "Ga53": [2.66, 1.88, -1.26]}}, "change of HSE06's formation energy in a cell of twice the area, eV": 0.0, "higher_forms_without_the_electronic_search": {"HSE06": [{"eV_higher": 0.08, "net_spin_moment_mu_B": 0, "new_bonds_angstrom": {"N8–Ga53": 2.09, "Ga53–O276": 1.87, "N68–O276": 1.44, "Ga82–O276": 2.0}, "broken_bonds_angstrom": {"N8–Al177": 2.97, "Ga53–N68": 3.02, "Al223–O233": 2.66}}], "r²SCAN": [{"eV_higher": 0.04, "net_spin_moment_mu_B": 0, "new_bonds_angstrom": {"Ga48–O276": 1.82, "N63–O276": 1.46, "Ga77–O276": 1.99}, "broken_bonds_angstrom": {"Ga48–N63": 2.98}}, {"eV_higher": 0.1, "net_spin_moment_mu_B": 0, "new_bonds_angstrom": {"N8–Ga53": 2.13, "Ga53–O276": 1.87, "N68–O276": 1.46, "Ga82–O276": 2.0}, "broken_bonds_angstrom": {"N8–Al177": 2.88, "Ga53–N68": 3.04}}, {"eV_higher": 0.18, "net_spin_moment_mu_B": 0, "new_bonds_angstrom": {"Ga48–O276": 1.88, "N63–O276": 1.45, "Ga78–O276": 1.85}, "broken_bonds_angstrom": {"Ga48–N63": 2.41, "N63–Ga78": 2.87}}, {"eV_higher": 0.24, "net_spin_moment_mu_B": 0, "new_bonds_angstrom": {"N68–O276": 1.48, "Ga81–O276": 1.8, "Ga82–O276": 2.06}, "broken_bonds_angstrom": {"N68–Ga81": 2.94}}, {"eV_higher": 0.28, "net_spin_moment_mu_B": 0, "new_bonds_angstrom": {"Ga53–O276": 1.87, "N68–O276": 1.45, "Ga86–O276": 1.84}, "broken_bonds_angstrom": {"Ga53–N68": 2.45, "N68–Ga86": 2.84}}, {"eV_higher": 0.46, "net_spin_moment_mu_B": 0, "new_bonds_angstrom": {"Ga48–O276": 1.98, "N63–N92": 1.46, "N63–Ga108": 1.82, "Ga77–O276": 2.05, "Ga78–O276": 2.02, "Ga81–O276": 2.02, "N92–Ga137": 2.26}, "broken_bonds_angstrom": {"Ga48–N63": 4.51, "N63–Ga78": 3.16, "N63–Ga81": 3.2, "Ga77–N92": 2.78, "N92–Ga108": 2.54}}, {"eV_higher": 2.18, "net_spin_moment_mu_B": 2, "new_bonds_angstrom": {"Ga49–O276": 2.02, "Ga53–O276": 1.82, "Ga82–O276": 2.15}, "broken_bonds_angstrom": {"Ga53–N68": 2.94}}]}}, {"charge": "−1", "formation_energy_eV": {"HSE06": 5.42, "HISS": 5.88, "r²SCAN": 4.44}, "in_HSE06": {"net_spin_moment_mu_B": 1, "atoms": [{"atom": "O276", "bonds_angstrom": {"Ga48": 1.806, "Ga78": 2.077, "Ga81": 2.13}, "bond_angles_degrees": [93.8, 120.6, 123.3], "iao_charge": -0.71}, {"atom": "N63", "bonds_angstrom": {"Ga77": 1.829, "Ga81": 1.934, "Ga78": 1.946, "Ga108": 2.27}, "bond_angles_degrees": [92.5, 93.4, 98.7, 104.7, 126.0, 126.8], "iao_charge": -0.72, "iao_charge_in_the_clean_stack": -0.85}, {"atom": "Ga48", "bonds_angstrom": {"O276": 1.806, "N32": 1.938, "N36": 1.94, "N33": 1.957}, "bond_angles_degrees": [86.1, 88.4, 113.4, 114.5, 120.1, 131.0], "iao_charge": 0.93, "iao_charge_in_the_clean_stack": 0.86}], "new_bonds_angstrom": {"Ga48–O276": 1.81, "N63–Ga108": 2.27, "Ga78–O276": 2.08, "Ga81–O276": 2.13}, "broken_bonds_angstrom": {"Ga48–N63": 3.17}, "largest_move_of_a_host_atom_angstrom": {"within 5 Å": 0.88, "beyond": 0.17}, "hirshfeld_spins": {"N63": 0.53, "O276": 0.26}, "hyperfine_couplings_MHz": [{"atom": "O276", "isotope": "O-17", "isotropic": -86.9, "principal_values": [-179.8, -40.4, -40.4]}, {"atom": "Ga108", "isotope": "Ga-69", "isotropic": -97.6, "principal_values": [-105.0, -104.1, -83.7]}, {"atom": "Ga77", "isotope": "Ga-69", "isotropic": -91.5, "principal_values": [-96.3, -95.0, -83.3]}, {"atom": "N63", "isotope": "N-14", "isotropic": 27.2, "principal_values": [-5.1, -4.8, 91.5]}], "localised_orbitals": [{"eV": 0.88, "spin": "up", "filling": 1.0, "share_on_the_near_atoms": 0.75, "largest_shares": {"N63": 0.39, "O276": 0.26, "N92": 0.12}}, {"eV": 3.82, "spin": "down", "filling": 0.0, "share_on_the_near_atoms": 0.77, "largest_shares": {"N63": 0.44, "O276": 0.22, "N92": 0.07}}], "included_correction_for_periodic_images_eV": 0.08, "near_atoms_angstrom": {"O276": [0.7, 0.66, -0.07], "Ga48": [0.49, -0.31, -1.58], "N63": [0.44, -0.62, 1.58], "Ga78": [-0.78, 0.89, 1.36], "N33": [-0.94, 0.95, -2.03], "Ga81": [2.2, 0.15, 1.35], "N73": [-2.56, 0.37, 0.7], "Ga77": [-0.01, -2.39, 1.49], "N32": [0.03, -2.18, -1.83], "Ga49": [-0.37, 2.6, -1.16], "N64": [-0.43, 2.75, 0.79], "Ga58": [-2.61, 0.38, -1.25], "N36": [2.33, 0.09, -2.04], "N61": [-1.76, -2.73, 0.76], "Ga46": [-1.74, -2.69, -1.18], "Ga53": [2.64, 1.85, -1.21], "N68": [2.75, 1.94, 0.74], "Ga108": [0.49, -0.39, 3.83]}}, "change of HSE06's formation energy in a cell of twice the area, eV": 0.02, "higher_forms_without_the_electronic_search": {"r²SCAN": [{"eV_higher": 0.09, "net_spin_moment_mu_B": 1, "new_bonds_angstrom": {"Ga48–O276": 1.81, "N63–Ga108": 2.25, "Ga77–O276": 2.14, "Ga81–O276": 2.08}, "broken_bonds_angstrom": {"Ga48–N63": 3.18}}, {"eV_higher": 0.29, "net_spin_moment_mu_B": 1, "new_bonds_angstrom": {"Ga48–O276": 1.91, "Ga49–O276": 1.91, "Ga53–O276": 1.94}}]}}, {"charge": "−2", "formation_energy_eV": {"HSE06": 7.56, "HISS": 8.42, "r²SCAN": 6.08}, "in_HSE06": {"net_spin_moment_mu_B": 0, "atoms": [{"atom": "O276", "bonds_angstrom": {"Ga48": 1.875, "Ga49": 1.884, "Ga53": 1.888}, "bond_angles_degrees": [103.8, 104.4, 105.3], "iao_charge": -0.84}, {"atom": "Al184", "bonds_angstrom": {"O191": 1.761, "O207": 1.798, "O188": 1.855, "N10": 1.858}, "bond_angles_degrees": [101.5, 104.9, 108.5, 109.6, 109.7, 122.2], "iao_charge": 1.26, "iao_charge_in_the_clean_stack": 1.26}, {"atom": "O251", "bonds_angstrom": {"Si169": 1.667, "Al230": 1.823}, "bond_angles_degrees": [133.1], "iao_charge": -0.9, "iao_charge_in_the_clean_stack": -0.9}], "new_bonds_angstrom": {"Ga48–O276": 1.88, "Ga49–O276": 1.88, "Ga53–O276": 1.89}, "broken_bonds_angstrom": {"Al184–O251": 2.47}, "largest_move_of_a_host_atom_angstrom": {"within 5 Å": 0.21, "beyond": 0.26}, "localised_orbitals": [{"eV": 1.13, "spin": "both", "filling": 1.0, "share_on_the_near_atoms": 0.78, "largest_shares": {"O276": 0.34, "N36": 0.14, "N64": 0.13}}, {"eV": 1.18, "spin": "both", "filling": 1.0, "share_on_the_near_atoms": 0.77, "largest_shares": {"O276": 0.33, "N37": 0.1, "N63": 0.1, "N68": 0.08}}, {"eV": 1.24, "spin": "both", "filling": 1.0, "share_on_the_near_atoms": 0.79, "largest_shares": {"O276": 0.38, "N33": 0.11, "N68": 0.08, "N37": 0.07}}], "included_correction_for_periodic_images_eV": 0.41, "near_atoms_angstrom": {"N63": [0.44, -0.56, 0.86], "Ga48": [0.5, -0.29, -1.19], "O276": [0.91, 1.37, -0.42], "Ga78": [-0.77, 0.89, 1.32], "N33": [-0.98, 0.88, -1.97], "Ga81": [2.2, 0.15, 1.3], "Ga77": [0.02, -2.27, 1.44], "N73": [-2.58, 0.37, 0.72], "N32": [0.02, -2.17, -1.8], "Ga49": [-0.32, 2.59, -1.16], "Ga58": [-2.64, 0.37, -1.23], "N64": [-0.5, 2.77, 0.87], "N36": [2.32, 0.02, -2.0], "N61": [-1.75, -2.71, 0.79], "Ga53": [2.56, 1.86, -1.2], "Ga46": [-1.72, -2.68, -1.16], "N68": [2.83, 1.94, 0.83], "N10": [-4.79, -1.91, -4.51], "O207": [-4.14, -0.09, -6.78], "Al184": [-4.79, -1.71, -6.35], "O188": [-3.57, -2.91, -7.07], "O191": [4.97, -1.79, -6.72], "Si169": [-4.48, 0.21, -8.41], "Al230": [4.79, -2.11, -8.62], "O251": [-5.05, -1.32, -8.77]}}, "change of HSE06's formation energy in a cell of twice the area, eV": 0.07, "higher_forms_without_the_electronic_search": {"r²SCAN": [{"eV_higher": 0.28, "net_spin_moment_mu_B": 0, "new_bonds_angstrom": {"Ga48–O276": 1.81, "Ga49–O276": 2.07, "Ga53–O276": 2.13, "N63–Ga108": 2.1, "Ga78–O276": 2.25}, "broken_bonds_angstrom": {"Ga48–N63": 3.14, "Al184–O251": 2.56}}]}}], "agreement_of_the_functionals": {"formation_energies_of_one_sign": "4 of 5"}, "run_times": ["r²SCAN relaxation in our DFT code (275 atoms): 123 s on 16 vCPUs (AMD EPYC).", "search of the defect's forms with the learned potential PET-MAD, 2 runs (276 atoms): 230 to 400 s each on 16 vCPUs (Intel Xeon).", "r²SCAN single point with a search for lower states in our DFT code (275 atoms): 134 s on 16 vCPUs (AMD EPYC).", "r²SCAN rough single points on the proposed forms in our DFT code, 8 runs (276 atoms): 129 to 255 s each on 16 vCPUs (AMD EPYC 9755, Intel Xeon).", "r²SCAN relaxation in our DFT code, 43 runs (275 to 276 atoms): 11 to 33 s each on one H100.", "relaxations with a learned potential, and not DFT, 10 runs (276 atoms): 8 to 19 s each on one shared H100.", "r²SCAN single point with a search for lower states in our DFT code, 7 runs (276 atoms): 15 to 31 s each on one H100.", "HSE06 relaxation in our DFT code (275 atoms): 426 s on 16 vCPUs (AMD EPYC).", "HSE06 single point with a search for lower states in our DFT code (275 atoms): 43 s on one H200.", "HSE06 relaxation in our DFT code, 14 runs (276 to 551 atoms): 16 to 96 s each on one H100.", "HSE06 single point with a search for lower states in our DFT code, 11 runs (276 atoms): 39 to 172 s each on one H100.", "HISS single point with a search for lower states in our DFT code, 6 runs (275 to 276 atoms): 59 to 95 s each on one H100.", "TASK single point with a search for lower states in our DFT code, 5 runs (276 atoms): 13 to 29 s each on one H100.", "TASK single point with a search for lower states in our DFT code (275 atoms): 131 s on 16 vCPUs (AMD EPYC).", "HSE06 relaxation in our DFT code (550 atoms): 34 s on one H200."]}